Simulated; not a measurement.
{"formula": "P2TeS8", "space_group": "C2/m", "property": "one free layer's structure and bands, and the energy to peel it off the crystal", "method": {"name": "r²SCAN+rVV10, with HSE06 for the gap that is marked so", "program": "dft", "known_error": "In our tests its exfoliation energies lay within the wide scatter of measurements for three crystals and 35% under the one measurement for a fourth, the gaps of 11 monolayers were on average a fifth narrower than tunnelling spectra give on a substrate (which itself narrows them), and the ionisation energies of three dichalcogenides were within 0.15 eV of the usual values on a substrate, so that with the narrow gaps their affinities came out 0.4 to 0.6 eV too large, while wide-gap BN's ionisation energy was 1.5 eV too small. Those tests were all without HSE06."}, "notes": ["Here k is in the reciprocal vectors of the layer's cell.", "The layer's other figures leave out spin–orbit coupling.", "The shortest contact between the crystal's layers is S–S.", "The layer was relaxed with about 14 Å of vacuum between its images, keeping its symmetry, and wasn't tested for distortions or unstable vibrations. Its cell is converged to about 0.3% by its stress, with any steps made between relaxations in fixed cells.", "The space group and the ground state are the bulk crystal's, as are the sizes of the errors in the later notes, though their warnings about the method hold for the layer too.", "The remaining notes are on the crystal's structure and ground state.", "Without spin–orbit coupling, a narrow gap in r²SCAN+rVV10 of a compound of Sb, Te, Hg or Tl can be too wide as well as too narrow."], "caution": "Some of these results are doubtful; see the notes after them.", "values": {"exfoliation_energy_meV_per_Å2": 9.2, "exfoliation_energy_meV_per_atom": 45, "exfoliation_energy_from_a_better_stacking_meV_per_Å2": 11.9, "layer_band_gap_eV": 1.16, "layer_gap_is_direct": true, "layer_valence_top_at": "k = (0.5, 0)", "layer_conduction_bottom_at": "k = (0.5, 0)", "layer_band_gap_hse06_eV": 1.8, "layer_band_gap_with_spin_orbit_eV": 1.09, "layer_ionisation_energy_eV": 6.02, "layer_electron_affinity_eV": 4.86, "layer_magnetic_order": "none", "layer_thickness_between_outermost_nuclei_Å": 3.29, "layer_strain_when_freed_percent": {"least": -0.2, "greatest": 0.8}, "layer_spacing_in_the_crystal_Å": 5.31, "shortest_contact_between_layers_Å": 3.35}, "structure": {"free_layer": {"layer_group_in_its_standard_setting": "p112/m", "cell": {"a": 6.06, "b": 9.553, "gamma": 108.57}, "columns": ["element", "x", "y", "height_Å"], "atoms": [["P", 0.2914, 0.7609, 0.0], ["P", 0.7086, 0.2392, 0.0], ["Te", 0.0, 0.0, 0.0], ["S", 0.1837, 0.8454, -1.643], ["S", 0.8163, 0.1546, -1.643], ["S", 0.1831, 0.5289, 0.0], ["S", 0.3743, 0.2416, 0.0], ["S", 0.6257, 0.7584, 0.0], ["S", 0.8169, 0.4711, 0.0], ["S", 0.1837, 0.8454, 1.643], ["S", 0.8163, 0.1546, 1.643]], "relaxed_in": "r²SCAN+rVV10"}, "bulk_crystal": {"cell": {"a": 9.476, "b": 10.61, "c": 6.065, "beta": 108.35}, "sites": [["P", "4i", 0.2344, 0, 0.6961], ["Te", "2a", 0, 0, 0], ["S", "4i", 0.2465, 0, 0.3669], ["S", "4i", 0.4704, 0, 0.8163], ["S", "8j", 0.1445, 0.1547, 0.7939]], "relaxed_in": "r²SCAN+rVV10", "starting_structure": "a calculated one from the Alexandria database"}}, "ground_state": {"method": "r²SCAN+rVV10", "program": "dft", "energy_above_hull_meV_per_atom": 87, "magnetic_order": "none"}, "notes_on_the_results": {"notes": ["By an estimate from runs of rigid layers, the crystal would gain 2.7 meV/Å² by sliding its layers to another stacking.", "Where the edges lie is less sure than the gap, since other valleys may come close.", "In HSE06, by the DFT code, at the same positions and without spin–orbit coupling, the layer's gap is 1.80 eV, direct or nearly so. The crystal's gap in HSE06 is 1.69 eV.", "In the DFT code's r²SCAN+rVV10, the layer's gap is 1.09 eV with spin–orbit coupling and 1.16 eV without."]}, "run_times": {"this_property": ["r²SCAN+rVV10 single point, 27 runs (11 atoms): from 9 s (60 k-points) to 16 s (16 k-points, cell with vacuum) on 4 vCPUs, summing to 5.3 min.", "r²SCAN+rVV10 single point, 38 runs (11 atoms, 60 k-points): 5 to 9 s each on 16 vCPUs (AMD EPYC), summing to 4.3 min.", "r²SCAN+rVV10 relaxation in a fixed cell, 5 runs (11 atoms, 12 k-points, cell with vacuum): from 11 s (7 steps) to 16 s (8 steps) on 16 vCPUs (AMD EPYC), summing to 64 s.", "r²SCAN+rVV10 single point with band energies, 6 runs (11 atoms, cell with vacuum): from 8 s (12 k-points, bands at 10 k-points) to 17 s (16 k-points, bands at 68 k-points) on 16 vCPUs (AMD EPYC), summing to 77 s.", "HSE06 single point with band energies (11 atoms, 6 k-points, bands at 5 k-points, cell with vacuum): 15 s on 32 vCPUs (AMD EPYC).", "HSE06 single point with band energies (11 atoms, 75 k-points, bands at 5 k-points): 22 s on 16 vCPUs (AMD EPYC).", "r²SCAN+rVV10+SOC single point with band energies (11 atoms, 8 k-points, bands at 13 k-points, cell with vacuum): 14 s on 16 vCPUs (AMD EPYC).", "Together these used 2.4 vCPU-hours."]}}